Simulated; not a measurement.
{"formula": "AgSeS", "space_group": "P2/m", "property": "optical response and colour of a metal", "method": {"name": "r²SCAN", "program": "dft", "known_error": "In our tests on 21 metals, its reflectance near 633 nm missed the measured one by 4 percentage points in the median, but by 19 to 28 in copper, TiN and AuAl₂, and in an earlier test by 38 in VN."}, "notes": ["The spectrum is that of independent particles, without local fields or spin–orbit coupling. The free electrons' damping isn't calculated, but taken as 0.1 eV. The transitions between bands are smeared by 0.1 eV, and their lifetimes, which would smooth peaks and dips, are left out.", "A reflectance is a flat surface's at normal incidence, and the colour is that of its mirror reflection in daylight. They and ε are means over polarisations. The film is free-standing and has that mean ε, and the sunlight is AM1.5G. The sphere is far smaller than the wavelength, and a value for a range is a mean over photon energy. The dip is the lowest clear local minimum from 390 to 750 nm, and its place is only rough.", "r²SCAN puts the filled d bands of Ag too high, so any transitions from them begin too low, in a true metal by some tenths of an eV.", "The lowest plasmon is taken as the first energy at which ε₁ rises through zero with an ε₂ under 2, or under 5 if that zero is sharp. The strongest peak of energy loss can lie far higher."], "caution": "The crystal's structure or ground state is in some doubt; see the notes after the results.", "values": {"unscreened_plasma_energy_of_free_electrons_eV": 4.6, "least_unscreened_plasma_energy_over_polarisations_eV": 4.29, "polarisation_of_plasmon_and_onset": "in the direction in which the crystal conducts best", "lowest_plasmon_eV": 7.65, "interband_onset_eV": null, "reflectance_percent": {"450 nm": 13, "550 nm": 30, "633 nm": 40, "650 nm": 42}, "permittivity_at_633_nm": {"ε1": -0.38, "ε2": 3.8}, "dip_in_reflectance": {"wavelength_nm": 460, "reflectance_percent": 13}, "interband_ε2": {"0.5 eV": 14, "0.75 eV": 7.0, "1 eV": 3.3, "1.25 eV": 4.4, "1.5 eV": 5.0, "2 eV": 3.5, "3 eV": 4.6, "5 eV": 4.4}, "plasmonic_quality_−ε1/ε2_at_633_nm": 0.1, "colour_CIELAB": {"L*": 62, "a*": 7, "b*": 29, "C*": 30}, "sunlight_absorbed_by_an_opaque_piece_percent": 50, "daylight_through_a_10_nm_film_percent": 70, "width_of_hyperbolic_range_eV": 0.0, "absorption_of_a_small_sphere_in_water_um2_per_um3": {"400 to 700 nm": 26, "700 to 1350 nm": 21}, "mean_interband_ε2_from_800_to_2500_nm": 6.1}, "structure": {"cell": {"a": 5.354, "b": 4.086, "c": 6.726, "beta": 109.33}, "sites": [["Ag", "1a", 0, 0, 0], ["Ag", "1h", 0.5, 0.5, 0.5], ["Se", "2m", 0.1585, 0, 0.4191], ["S", "2n", 0.3589, 0.5, 0.0682]], "relaxed_in": "r²SCAN", "starting_structure": "a calculated one from the Alexandria database"}, "ground_state": {"method": "r²SCAN", "program": "dft", "energy_above_hull_meV_per_atom": 43, "magnetic_order": "none"}, "notes_on_the_results": {"notes": ["The free electrons' plasma energy is 4.60 eV (5.0 at 24° from a, 4.4 along b and 4.3 at 43° from c). The plasmon is given for light polarised in the direction in which the crystal conducts best. That polarisation's ε₁ first rises through zero at 1.65 eV, but with an ε₂ of 6.4 that is too damped to count as a plasmon. The lowest zero that is sharp, or has little loss, is the plasmon at 7.65 eV.", "Up to 8 eV, the mean ε₂ of the transitions between bands has local peaks of 5.3 at 1.4 eV, 5.0 at 3.4 eV and 6.2 at 6.2 eV. For light polarised in the direction in which the crystal conducts best, the ε₂ of the transitions between bands is already over 1 at 0.3 eV, the lowest energy that is looked at, so no onset is given. A clear window, in which it stays under 1 just above the plasmon, is looked for only where the plasmon lies under 5 eV.", "At 633 nm, by axis, ε is −2.2 + 2.7i along b, −2.1 + 2.6i at 47° from c and 3.1 + 6.1i at 28° from a. Depending on the polarisation, the reflectance runs from 27 to 47%, a contrast of 20 points.", "Between 0.5 and 5 eV, a small sphere of it in water absorbs with its most prominent peak at 1.88 eV, where its cross-section for each volume is 48 μm² per μm³ and ε is −2.6 + 2.8i for the polarisation that absorbs most. The sphere's plasmon needs ε₁ near −3.5 and a small ε₂.", "From 5.27 eV to 7.64 eV, ε₁ is negative for one polarisation and positive for another, and that is the widest of several such stretches. But to count as hyperbolic it has to be larger in size than ε₂ in both, and no such range is 0.05 eV wide. Within that stretch it comes nearest at 6.40 eV, where ε is −2.0 + 4.9i at 27° from a and 3.8 + 6.1i along b.", "The remaining notes are on the crystal's structure and ground state.", "Another structure of this formula, one from Alexandria in space group P2/m too but with its atoms arranged differently, lies 28 meV per atom below the crystal."]}, "run_times": {"this_property": ["r²SCAN single point with independent-particle optics (6 atoms, 432 k-points, 82 bands, k·p interpolation between the k-points): 2.0 min on 4 vCPUs (Intel Xeon)."]}}